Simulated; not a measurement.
{"formula": "YSc2Zr", "space_group": "C2/m", "property": "magnetic moments under pressure", "method": {"name": "r²SCAN, from cells of slightly less and more volume with the shape and atoms relaxed, at 0 K", "program": "dft", "known_error": "In our tests of r²SCAN on three strongly magnetic metals, the net moment's fall with pressure was within 12% of the measured one in two of them, but three times too small in YFe₂, and in 29 crystals whose d ln m/d ln V was 1 or more, another meta-GGA found no magnetic order in half, and typically differed by a factor of two in the rest."}, "caution": "The crystal's structure or ground state is in some doubt; see the notes after the results.", "values": {"log_moment_slope_with_log_volume": 1.25, "hydrostatic_bulk_modulus_GPa": 52.5}, "structure": {"cell": {"a": 15.39, "b": 3.333, "c": 8.355, "beta": 95.94}, "sites": [["Y", "4i", 0.1439, 0, 0.4369], ["Sc", "4i", 0.2339, 0, 0.8313], ["Sc", "4i", 0.458, 0, 0.2628], ["Zr", "4i", 0.0896, 0, 0.0618]], "relaxed_in": "r²SCAN", "starting_structure": "a calculated one from the Alexandria database"}, "ground_state": {"method": "r²SCAN", "program": "dft", "energy_above_hull_meV_per_atom": 62, "magnetic_order": "antiferromagnetic", "kind_of_order_is_decided_in_this_method": false}, "notes_on_the_results": {"notes": ["With 2% less and more volume (steps of 0.02 in ln V), and the shape and atoms relaxed, in the same magnetic order, the pressure changes by +1.08 and −1.02 GPa, which is a bulk modulus of 52.5 GPa. Each 1% of volume changes a by 0.24%, b by 0.33% and c by 0.42%, and the angles too.", "The integral of the spin density's size, which is 0.34 μB per atom, changes by −2.75% when squeezed and by +2.25% when stretched, so d ln m/d ln V is 1.25.", "The remaining notes are on the crystal's structure and ground state.", "The magnetic order is undecided, since the lowest states are too close to rank with confidence. DFT often gives a metal weak moments that the real one lacks, so this one's may not be real."]}, "run_times": {"this_property": ["r²SCAN relaxation in a fixed cell, 7 runs (16 atoms, 225 k-points, spin-polarised): from 1.9 min (2 steps) to 3.4 min (4 steps) on 16 vCPUs, summing to 17 min."]}}